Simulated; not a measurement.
{"formula": "Ba3Zn2NpO9", "space_group": "P-3m1", "property": "relaxed structure and formation energy", "method": {"name": "r²SCAN", "program": "dft", "known_error": "On compounds of Pa to Cm in our tests, with or without rVV10, it missed over 50 measured formation enthalpies by 0.07 to 0.08 eV per atom and 147 volumes by 2.2% on average."}, "notes": ["A learned potential took the relaxation's first steps, and DFT finished it. No distortion of lower symmetry was looked for, except any that an order of spins or orbitals brings, so the crystal may be unstable against one.", "The hull is built from a list of measured and predicted phases of these elements, in the same method. Most of those were relaxed by a learned potential and then loosely by DFT, which in a few left the potential's cell as it was.", "In our tests the cohesive energies of Th to Cm missed by up to 1 eV per atom.", "The states at the Fermi level are averaged over about 0.1 eV.", "A label such as Ba1 counts that element's sites, in the structure's order.", "The formation energy is relative to bcc Ba, hcp Zn, α-Np and O₂ molecules.", "Our list of phases has no other structure of this formula, so none was compared.", "Neptunium has no stable isotope, so this crystal is radioactive.", "Without a U, r²SCAN can turn an insulating oxide or halide with moments into a metal.", "r²SCAN can give a metal moments that are too large, or that the real one lacks, and can choose the wrong order."], "caution": "Some of these results are doubtful; see the notes after them.", "values": {"formation_energy_eV_per_atom": -2.522, "energy_above_hull_meV_per_atom": 74, "cohesive_energy_eV_per_atom": 5.12, "band_gap_eV": 0.0, "states_at_fermi_level_per_eV_per_atom": 0.13, "unenhanced_sommerfeld_coefficient_mJ_per_K2_per_mol_of_atoms": 0.3, "density_g_per_cm3": 7.19, "volume_Å3_per_atom": 14.22, "magnetic_order": "ferromagnetic", "kind_of_order_is_decided_in_this_method": false, "net_moment_μB_per_formula_unit": 1.0, "formation_energy_with_spin_orbit_eV_per_atom": -2.55, "band_gap_with_spin_orbit_eV": 0.0, "states_at_fermi_level_with_spin_orbit_per_eV_per_atom": null, "dimensions_of_bonding": 3, "is_polar": false, "nearest_neighbours_Å": {"Np–O": 2.01, "Zn–O": 2.01, "Ba–O": 2.78}, "neighbours": {"Ba1": "12 O (6 at 2.90 and 6 at 2.97 Å) [BaO₁₂ cuboctahedron]", "Ba2": "12 O (3 at 2.78, 6 at 2.92 and 3 at 3.12 Å) [BaO₁₂ cuboctahedron]", "Zn": "6 O (3 at 2.01 and 3 at 2.20 Å) [ZnO₆ octahedron, angles 85 to 93°]", "Np": "6 O at 2.01 Å [NpO₆ octahedron]", "O1": "2 Zn at 2.01 Å (180° apart) and 4 Ba (2 at 2.78 and 2 at 2.90 Å)", "O2": "1 Np at 2.01 Å, 1 Zn at 2.20 Å and 4 Ba (2 at 2.92, 1 at 2.97 and 1 at 3.12 Å)"}, "shortest_distances_of_other_pairs_Å": {"Ba–Zn": 3.32, "Ba–Np": 3.65}, "lowest_mixture_of_other_formulas": [{"formula": "Ba2ZnNpO6", "space_group": "Fm-3m", "share_of_atoms": 0.667, "formation_energy_eV_per_atom": -2.942, "structure_is_by_analogy": true}, {"formula": "BaO2", "space_group": "I4/mmm", "share_of_atoms": 0.2, "formation_energy_eV_per_atom": -2.087, "structure_is_from": "the Materials Project"}, {"formula": "ZnO", "space_group": "P6_3mc", "share_of_atoms": 0.133, "formation_energy_eV_per_atom": -1.636, "structure_is_from": "the Materials Project"}], "energy_above_that_mixture_meV_per_atom": 74}, "structure": {"cell": {"a": 5.807, "c": 7.307}, "sites": [["Ba", "1a", 0, 0, 0], ["Ba", "2d", "1/3", "2/3", 0.3029], ["Zn", "2d", "1/3", "2/3", 0.8483], ["Np", "1b", 0, 0, 0.5], ["O", "3e", 0.5, 0, 0], ["O", "6i", 0.1629, 0.8371, 0.6602]], "relaxed_in": "r²SCAN", "before_relaxation": {"source": "a calculated one from the Alexandria database", "space_group": "P-3m1", "cell": {"a": 5.891, "c": 7.419}, "sites": [["Ba", "1a", 0, 0, 0], ["Ba", "2d", "1/3", "2/3", 0.3016], ["Zn", "2d", "1/3", "2/3", 0.8483], ["Np", "1b", 0, 0, 0.5], ["O", "3e", 0.5, 0, 0], ["O", "6i", 0.1615, 0.8385, 0.6591]]}}, "notes_on_the_results": {"notes": ["The values with spin–orbit coupling rest on a further run, with no atom moved and the spins started along c. All the others leave it out. With Pa to Cm we haven't tested the coupling's effect on the formation energy against measurement, and it can differ much between functionals and between programs. The states vary steeply with energy near the Fermi level, so their average can be far from the density at that level itself.", "Through its 12 O, Ba1 shares faces with 6 Ba, 6 Zn and 2 Np, and corners with 12 Ba. Through its 12 O, Ba2 shares faces with 6 Ba, 5 Zn and 3 Np, and corners with 12 Ba. Through its 6 O, Zn shares faces with 8 Ba, and corners with 3 Zn (Zn–O–Zn 180°) and 3 Np. Through its 6 O, Np shares faces with 8 Ba, and corners with 6 Zn.", "The magnetic order is undecided, since the lowest states are too close to rank with confidence.", "It has no gap, as the valence and conduction bands overlap, by at least 0.32 eV.", "With spin–orbit coupling it has no gap, as the valence and conduction bands, of both spins together, overlap by at least 0.27 eV. Without it there is none, as they overlap by at least 0.31 eV. The two overlaps come from different k-points, so a change in them needn't all be the coupling's."]}, "run_times": {"relaxation_and_ground_state": ["The learned potential PET-OMat, first guess at the structure, which DFT may not use (15 atoms): 11 s on 4 vCPUs (AMD EPYC).", "r²SCAN single point, 4 runs (15 atoms): from 18 s (100 k-points, light settings) to 50 s (4×4×4 k-mesh, spin-polarised) on 4 vCPUs (Intel Xeon), summing to 2.5 min.", "r²SCAN single point, 10 runs (spin-polarised): from 22 s (15 atoms, 100 k-points, light settings) to 71 s (30 atoms, 72 k-points, light settings) on 16 vCPUs, summing to 7.4 min.", "r²SCAN relaxation (15 atoms, 240 k-points, spin-polarised, 6 steps): 1.8 min on 16 vCPUs (Intel Xeon).", "r²SCAN single point with band energies, 4 runs (15 atoms, 486 k-points, spin-polarised): from 25 s (bands at 20 k-points) to 54 s (bands at 396 k-points) on 16 vCPUs (Intel Xeon), summing to 2.3 min.", "r²SCAN single point with density of states (15 atoms, 100 k-points, 800-point k-mesh for the density of states, spin-polarised): 29 s on 16 vCPUs (Intel Xeon).", "r²SCAN+SOC single point with density of states (15 atoms, 100 k-points, 800-point k-mesh for the density of states): 4.0 min on 16 vCPUs (Intel Xeon).", "r²SCAN+SOC single point with band energies (15 atoms, 100 k-points, bands at 17 k-points): 77 s on 16 vCPUs (Intel Xeon).", "Together these used 4.8 vCPU-hours."]}}